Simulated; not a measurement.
{"formula": "RbMnF4·H2O", "space_group": "C2/c", "property": "surface energy and band edges", "of": {"face": "(1 0 1)", "termination": "H (out of FH), with Rb at 0.45 Å, F (out of FH) at 0.66 Å and O at 0.83 Å beneath it as cut"}, "method": {"name": "r²SCAN+U (U = 1.7 eV on Mn) on a slab, with HSE06 for the band edges that are marked so", "program": "dft", "known_error": "Magnets with a gap are untested, and on ten faces of other crystals ionisation energies were on average 0.8 eV too low in r²SCAN and 0.4 eV off in HSE06, and up to 1.7 and 1.1 too low. No slab in those tests had a U."}, "notes": ["The slab was started in the crystal's magnetic order, and no other was tried at the face.", "The band edges are the crystal's own, and leave out the face's states in the gap.", "The moments are sizes, for each element's outermost atoms, however deep those lie. Each is within a sphere whose radius is about 0.4 of its atom's shortest bond, so a change in that bond at the face changes the value by that alone.", "The cut isn't flat, but goes round some atoms.", "The cut breaks 16.1 Rb–F (2.91 to 3.25 Å) and 3.2 Mn–F (2.16 Å) bonds per nm², besides 3.2 H–F (1.81 Å) contacts, for the two new faces together.", "In the slab's middle, the orbitals that have a U started from the crystal's own filling. Near its faces they went on from a thinner slab's, which had started from that too. The free atoms were slightly shaken. The outer ions' other fillings weren't searched, and one may lie lower.", "The slab is bare and stoichiometric. A learned potential (PET-OMat) chose its cut and starting positions, from which r²SCAN+U relaxed it, with its middle held. A reconstruction may have been missed.", "The remaining notes are on the crystal's structure and ground state.", "In our tests on five chlorides and bromides, the gap in r²SCAN with a U was up to 1.5 eV too narrow. We have tested no fluoride, whose gap may be several eV too narrow.", "r²SCAN+U can choose the wrong magnetic order, or give one to a crystal that really has none."], "caution": "Some of these results are doubtful; see the notes after them.", "structure": {"cell": {"a": 13.771, "b": 6.502, "c": 10.484, "beta": 103.27}, "sites": [["Rb", "8f", 0.0787, 0.2409, 0.4355], ["Mn", "4c", 0.25, 0.25, 0], ["Mn", "4e", 0, 0.7459, 0.25], ["O", "8f", 0.2365, 0.3232, 0.198], ["H", "8f", 0.1819, 0.4174, 0.2008], ["H", "8f", 0.2039, 0.1127, 0.7486], ["F", "8f", 0.0701, 0.4578, 0.6853], ["F", "8f", 0.073, 0.0518, 0.6899], ["F", "8f", 0.1046, 0.2457, 0.9383], ["F", "8f", 0.2503, 0.0216, 0.5381]], "relaxed_in": "r²SCAN+U (U = 1.7 eV on Mn)", "starting_structure": "a calculated one from the Materials Project", "slab": {"atoms": 180, "thickness_A": 18.4, "surface_cell": {"a": 6.5, "b": 19.13, "gamma": 90.0}}}, "values": {"surface_energy_J_per_m2": 0.38, "ionisation_energy_eV": 5.43, "electron_affinity_eV": 3.31, "ionisation_energy_hse06_eV": 6.45, "electron_affinity_hse06_eV": 2.65, "gap_at_face_eV": 2.0, "filled_surface_states_above_valence_top_eV": 0.12, "tensile_surface_stress_averaged_over_directions_N_per_m": -0.2, "outer_atoms_move_out_from_slab_middle_A": {"H": -0.05}, "moment_within_spheres_of_topmost_atoms_μB": {"Mn": 3.21}, "their_moment_within_spheres_in_the_crystal_μB": {"Mn": 3.26}}, "ground_state": {"method": "r²SCAN+U", "program": "dft", "energy_above_hull_meV_per_atom": 0, "magnetic_order": "ferrimagnetic"}, "notes_on_the_results": {"notes": ["In HSE06 the crystal and the slab may have their open shells in different states, so its band edges are less sure.", "Another cut of this face gives 0.3 J/m².", "The remaining notes are on the crystal's structure and ground state.", "Its opposed Mn moments are equal, as in an antiferromagnet, and it counts as ferrimagnetic only because no symmetry relates their sites."]}, "run_times": {"this_property": ["The learned potential PET-OMat, first guess at the structure, which DFT may not use (36 atoms): 11 s on 4 vCPUs (AMD EPYC).", "The learned potential PET-OMat, screening and relaxations of candidate slabs, 5 runs: from 10 s (at most 96 atoms) to 17 min (at most 200 atoms, 10 faces) on 16 vCPUs (AMD EPYC), summing to 31 min.", "r²SCAN+U relaxation in a fixed cell, 13 runs (spin-polarised): from 55 s (36 atoms, 48 k-points, 6 steps) to 7.6 min (180 atoms, 6 k-points, cell with vacuum, 7 steps) on 16 vCPUs (AMD EPYC), summing to 44 min.", "r²SCAN+U single point, 18 runs (spin-polarised): from 16 s (36 atoms, 30 k-points) to 6.4 min (180 atoms, 8 k-points, cell with vacuum) on 16 vCPUs (AMD EPYC), summing to 38 min.", "r²SCAN+U single point with band energies, 6 runs (spin-polarised): from 13 s (36 atoms, 24 k-points, bands at 1 k-point) to 11 min (180 atoms, 8 k-points, bands at 17 k-points, cell with vacuum) on 16 vCPUs (AMD EPYC), summing to 46 min.", "HSE06 single point with band energies (36 atoms, 24 k-points, bands at 2 k-points, spin-polarised): 70 s on 16 vCPUs (AMD EPYC).", "HSE06 single point, 5 runs (spin-polarised, cell with vacuum): from 31 min to 53 min (both of those: 108 atoms, 2 k-points) on 32 vCPUs, summing to 3.8 h.", "Together these used 165 vCPU-hours.", "These runs were for 5 cuts of its faces together."]}}